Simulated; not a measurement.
{"formula": "LaSb", "space_group": "Fm-3m", "property": "Seebeck coefficient against doping and temperature", "of": {"carriers": "holes"}, "method": {"name": "Boltzmann equation at a constant relaxation time, on r²SCAN's bands with spin–orbit coupling and without rVV10", "program": "The DFT code and BoltzTraP2 26.3.1", "known_error": "In our tests on six undoped semimetals at 300 K, it had the wrong sign in four, and missed the measured coefficients by 9 to 177 μV/K. In later tests with the DFT code on ScAs and WSi₂, whose bands overlap by over 1 eV, it had the right signs, and missed their small coefficients by up to 7 μV/K. Our only test on a doped crystal whose bands overlap by over 0.1 eV in r²SCAN was Cu₃SbSe₄, which is really a semiconductor, and there it missed measured coefficients by up to 340 μV/K."}, "notes": ["BoltzTraP2 interpolated the bands from 361 k-points that symmetry leaves distinct, and misses further points near the edges by about 1 meV.", "Each mass is that of one parabolic band with as many holes and the same conductivity or Seebeck coefficient. Those are of the holes alone, and count the undoped crystal's own among them.", "While one sign of carrier conducts, the coefficient depends on how the relaxation time changes with energy, and not on its length. The second set of values has scattering in proportion to the density of states, which in doped crystals missed measurements by more, nearly always falling short, and sometimes had the wrong sign. Among undoped semimetals it had the measured sign in CoSi, NbP, NbAs, TaAs and ScAs, but on r²SCAN's bands not in Fe₂VAl.", "Doping only moves the Fermi level in the static crystal's bands, which is crude at 10²¹ per cm³. Phonon drag and polarons are left out, and whether the crystal can be so doped or so heated isn't calculated."], "caution": "Some of these results are doubtful; see the notes after them.", "structure": {"cell": {"a": 6.532}, "sites": [["La", "4a", 0, 0, 0], ["Sb", "4b", 0.5, 0.5, 0.5]], "relaxed_in": "r²SCAN+rVV10", "starting_structure": "a measured one from the Crystallography Open Database"}, "values": {"net_doping_per_cm3": [1e+18, 1e+19, 1e+20, 1e+21], "seebeck_coefficient_microvolt_per_K": {"300 K": [-14, -14, -8, 40], "600 K": [-24, -23, -10, 68], "900 K": [-25, -24, -7, 88]}, "seebeck_coefficient_with_scattering_by_density_of_states_microvolt_per_K": {"300 K": [-7, -7, -3, -9], "600 K": [-13, -13, -8, -5], "900 K": [-19, -18, -14, -2]}, "conductivity_over_relaxation_time_1e18_per_ohm_m_s": {"300 K": [29, 28, 27, 62], "600 K": [31, 31, 29, 62], "900 K": [35, 35, 34, 62]}, "undoped_seebeck_coefficient_microvolt_per_K": {"300 K": -15, "600 K": -24, "900 K": -25}, "undoped_seebeck_coefficient_with_scattering_by_density_of_states_microvolt_per_K": {"300 K": -7, "600 K": -13, "900 K": -19}, "undoped_conductivity_over_relaxation_time_1e18_per_ohm_m_s": {"300 K": 29, "600 K": 31, "900 K": 35}, "undoped_carriers_of_each_sign_per_cm3": {"300 K": 1.2e+20, "600 K": 1.4e+20, "900 K": 1.8e+20}, "fermi_level_below_the_valence_band_top_eV": {"300 K": [0.19, 0.2, 0.24, 0.54], "600 K": [0.2, 0.2, 0.24, 0.52], "900 K": [0.2, 0.2, 0.23, 0.5]}, "conductivity_mass_in_electron_masses": {"300 K": [0.31, 0.31, 0.33, 0.45], "600 K": [0.33, 0.33, 0.35, 0.46], "900 K": [0.36, 0.36, 0.38, 0.47]}, "seebeck_mass_in_electron_masses": {"300 K": [0.45, 0.46, 0.47, 1.3], "600 K": [0.49, 0.49, 0.52, 1.2], "900 K": [0.59, 0.59, 0.62, 1.2]}, "highest_power_factor_over_relaxation_time_1e10_W_per_m_K2_s": {"300 K": 9.8, "600 K": 29, "900 K": 48}, "doping_at_that_power_factor_per_cm3": {"300 K": 1e+21, "600 K": 1e+21, "900 K": 1e+21}, "seebeck_coefficient_at_that_power_factor_microvolt_per_K": {"300 K": 40, "600 K": 68, "900 K": 88}, "overlap_of_these_bands_eV": 0.37}, "ground_state": {"method": "r²SCAN+rVV10", "program": "dft", "energy_above_hull_meV_per_atom": 0, "magnetic_order": "none"}, "notes_on_the_results": {"notes": ["The undoped crystal's own electrons and holes change the coefficient by 10 μV/K or more up to 10²⁰ per cm³ at 300 K, up to 10²⁰ at 600 K and up to 10²⁰ at 900 K, and the second set's often at heavier doping and lower temperature too. Those values, of which some even have their sign reversed, hang on the overlap, and on giving electrons and holes the same relaxation time. r²SCAN can close a real gap. HSE06 gives these bands no gap.", "The bands have an overlap of 0.37 eV, against an overlap of 0.19 eV without spin–orbit coupling. A narrow gap or an overlap can change much with the method, and these results with it. r²SCAN puts empty f bands too low and filled ones too high, so these results would be unreliable if the narrow f bands of La lay near a band edge, which this calculation doesn't tell.", "Within 0.3 eV of their top, the valence bands have maxima at Γ (one valley, shared by 2 bands).", "If the real crystal has a gap, even HSE06 may leave it too narrow or closed, since the structure was relaxed without one, which can move the bonds that set it.", "The undoped values hang on the overlap, and the coefficient above all on the assumption that electrons and holes have the same relaxation time.", "The highest power factor is sought among the dopings of 10¹⁷ to 10²¹ per cm³ that give the coefficient the carriers' own sign, and leave the Fermi level within 0.5 eV of the overlap. At 300, 600 and 900 K it is still rising at one of those limits. At 300, 600 and 900 K its coefficient is under 100 μV/K in size, so the carriers' own conduction of heat would leave a poor thermoelectric.", "The remaining notes are on the crystal's structure and ground state.", "Spin–orbit coupling takes the ground state's density of states at the Fermi level from 0.07 to 0.10 per eV per atom."]}, "run_times": {"this_property": ["r²SCAN single point, 2 runs (2 atoms): 4 s (5×5×5 k-mesh) and 7 s (15×15×15 k-mesh) on 4 vCPUs (AMD EPYC).", "r²SCAN single point with band energies, 3 runs (2 atoms, 9×9×9 k-mesh): from 6 s (bands at 108 k-points) to 6 s (bands at 5 k-points) on 4 vCPUs (AMD EPYC), summing to 18 s.", "r²SCAN+SOC single point with band energies, 4 runs (2 atoms, 9×9×9 k-mesh): from 10 s (bands at 29 k-points) to 18 s (bands at 175 k-points) on 4 vCPUs (AMD EPYC), summing to 57 s.", "BoltzTraP2, band interpolation and Boltzmann transport (2 atoms, 5 bands, 361 irreducible k-points): 22 s on 4 vCPUs (AMD EPYC).", "BoltzTraP2, band interpolation and search for valleys (2 atoms, 5 bands, 361 irreducible k-points): 23 s on 4 vCPUs (AMD EPYC).", "Together these used 8.7 vCPU-minutes."]}}